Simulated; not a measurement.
{"formula": "Tl5NbS4Cl2", "space_group": "Amm2", "property": "spin–orbit splittings at the band edges", "method": {"name": "r²SCAN with spin–orbit coupling", "program": "dft", "known_error": "In our tests on 11 semiconductors with no atom heavier than tellurium, r²SCAN's split-off energies were typically 5% under the measured ones (in Carrier and Wei, arXiv:cond-mat/0403409), while its gaps are usually too narrow, and its spin splittings have had only one test against measurement (Sakano et al., arXiv:1205.3005)."}, "notes": ["The bands, and so the gap, were made self-consistent with spin–orbit coupling, with no atom moved.", "The ground state's gap with the coupling is from another run, whose band edges were sought in another way.", "Coordinates of k are in the reciprocal axes of the conventional cell.", "The remaining notes are on the crystal's structure and ground state.", "The gap in r²SCAN+rVV10 is typically 20 to 30% too narrow, by our tests.", "With spin–orbit coupling a gap in r²SCAN+rVV10 is usually too narrow, so it needn't be nearer the real one than the gap without."], "values": {"r²SCAN_gap_without_the_coupling_eV": 1.98, "r²SCAN_gap_with_the_coupling_eV": 1.8, "valence_top_at": "near k = (0.48, 1, 0)", "conduction_bottom_at": "near k = (0, 0.17, 0)", "valence_spin_splitting_meV": 2, "valence_spin_splitting_coefficient_α_eV_Å": 0.07, "conduction_spin_splitting_meV": 230, "conduction_spin_splitting_coefficient_α_eV_Å": 1.1}, "structure": {"cell": {"a": 9.764, "b": 9.772, "c": 7.682}, "sites": [["Tl", "2a", 0, 0, 0], ["Tl", "8f", 0.2571, 0.1926, 0.4383], ["Nb", "2b", 0.5, 0, 0.8949], ["S", "4c", 0.3064, 0, 0.0615], ["S", "4e", 0.5, 0.1919, 0.7274], ["Cl", "4d", 0, 0.2121, 0.7103]], "relaxed_in": "r²SCAN+rVV10", "starting_structure": "a calculated one from the Alexandria database"}, "ground_state": {"method": "r²SCAN+rVV10", "program": "dft", "energy_above_hull_meV_per_atom": 50, "magnetic_order": "none"}, "notes_on_the_results": {"notes": ["Without the coupling, neither edge is a threefold level that lies clear of the other bands, so no split-off energy is given.", "Spins at the valence edge: the band's two branches lie 1.9 meV apart. The edge lies 0.013 Å⁻¹ from the zone-boundary point k = (0.5, 1, 0), where time reversal makes them meet, and under 1 meV higher than the band there. Near that point they part by 2αk, with a linear coefficient α of 0.07 eV Å across [0 0 1] and next to nothing along it. The spins circle round the point at right angles to k, in Rashba's pattern. Their component along any one axis makes up at most 55% of their squared length, with each direction of k weighted by its splitting squared. Rashba's pattern makes up 100% of the spins' squared length, with the same weights.", "Spins at the conduction edge: the band's two branches lie 232 meV apart. The edge lies 0.107 Å⁻¹ from Γ, where time reversal makes them meet, and 54 meV lower than the band there. Near Γ they part by 2αk, with a linear coefficient α of 1.08 eV Å along [0 1 0], 0.18 along [1 0 0], and next to nothing at right angles to both. The spins keep mostly to one axis, along [1 0 0]. Their component along it makes up 99% of their squared length, with each direction of k weighted by its splitting squared. Rashba's pattern makes up 42% of the spins' squared length, with the same weights."]}, "run_times": {"this_property": ["r²SCAN single point, 2 runs (12 atoms): 11 s (32 k-points) and 21 s (108 k-points) on 4 vCPUs (Intel Xeon).", "r²SCAN single point with band energies (12 atoms, 32 k-points, bands at 55 k-points): 15 s on 16 vCPUs (Intel Xeon).", "r²SCAN single point with band energies (12 atoms, 32 k-points, bands at 27 k-points): 22 s on 4 vCPUs (Intel Xeon).", "r²SCAN+SOC single point with band energies (12 atoms, 32 k-points, with a search for the band edges over many further k-points): 29 s on 16 vCPUs (AMD EPYC).", "Together these used 15 vCPU-minutes."]}}